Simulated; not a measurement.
{"formula": "TiNbFe2", "space_group": "P4/mmm", "property": "orbital make-up of the electronic states", "method": {"name": "r²SCAN, with Löwdin's projections of the states", "program": "our DFT code", "known_error": "In our tests on 61 crystals, our DFT code and VASP agreed within 0.05 eV on a centre and 1 point on a share nine times in ten, but another choice of orbitals often changes a share by 10 to 60% of itself, and typically moves a centre by 0.1 eV, or by 0.3 for an early metal's d and 0.7 for a metal's p."}, "notes": ["Our DFT code projects the states on free atoms' orbitals, made orthogonal by Löwdin's method, and our own script averages over energy, so counts and shares are approximate.", "A shell's centre is the mean energy of the middle 80% of its filled states, over all its element's atoms, and its marks are the means around their 10% and 90% points. Its count includes its share of the bonds, so a formally empty shell has one too.", "Energies are from the Fermi level, and states are counted down to −12 eV, or −17 for Ti 3d and Nb 4d. A shell may have gaps between its marks, so its centre is a mean and needn't be a level. Weight in a distant band can pull a mark far out, and the centre too.", "Densities of states are of both spins, and are converged to about 5%, except beside narrow peaks and in dips. Those at the Fermi level are averaged over about 0.1 eV, so beside a steep edge they take in its tail.", "The rest of the states lies in shells that aren't named, such as most elements' outer s, or in no orbital, as between the atoms. Most metals' empty p shells aren't projected on, so their neighbours' counts and shares take in part of that weight.", "The remaining notes are on the crystal's structure and ground state.", "r²SCAN puts the magnetic metals Cr, Fe and Co too low in energy beside many of their compounds, so one that has been made can seem unstable, most of all where that element is among its competing phases.", "r²SCAN can give a metal moments that are too large, or that the real one lacks, and can choose the wrong order."], "caution": "The crystal's structure or ground state is in some doubt; see the notes after the results.", "values": {"filled_shells": {"Ti 3d": {"electrons_per_atom": 2.9, "centre_eV": -1.97, "lower_mark_eV": -3.8, "upper_mark_eV": -0.6}, "Nb 4d": {"electrons_per_atom": 4.3, "centre_eV": -2.69, "lower_mark_eV": -4.4, "upper_mark_eV": -0.8}, "Fe 3d": {"electrons_per_atom": 6.8, "centre_eV": -2.09, "lower_mark_eV": -3.6, "upper_mark_eV": -0.7}}, "states_at_the_fermi_level_per_eV_per_atom": 0.84, "mean_states_per_eV_per_atom_in_ranges_from_the_fermi_level": {"−1.5 to 0 eV": 1.1, "−0.3 to 0 eV": 0.81, "0 to 0.3 eV": 0.68, "0 to 1.5 eV": 0.83}, "shares_at_the_fermi_level_percent": {"Fe 3d": 53, "Nb 4d": 21, "Ti 3d": 13, "the rest": 13}, "states_at_the_fermi_level_per_eV_per_atom_of_its_element": {"Ti 3d": 0.43, "Nb 4d": 0.7, "Fe 3d": 0.9}}, "structure": {"cell": {"a": 3.038, "c": 6.088}, "sites": [["Ti", "1a", 0, 0, 0], ["Nb", "1b", 0, 0, 0.5], ["Fe", "2h", 0.5, 0.5, 0.2468]], "relaxed_in": "r²SCAN", "starting_structure": "a calculated one from the Alexandria database"}, "ground_state": {"method": "r²SCAN", "program": "our DFT code", "energy_above_hull_meV_per_atom": 94, "magnetic_order": "ferrimagnetic"}, "notes_on_the_results": {"notes": ["Within 1.5 eV of the Fermi level the density of states, per eV and atom and averaged over about 0.1 eV, is highest (1.59) at the lower end of that range. Within 1.5 eV of the Fermi level it is lowest (0.63) at +0.15 eV.", "The remaining notes are on the crystal's structure and ground state.", "Another structure of this formula, one built by analogy in space group Fm-3m, lies 12 meV per atom below the crystal."]}, "run_times": {"this_property": ["Our DFT code, r²SCAN single point with density of states (4 atoms, 864 k-points, 5,324-point k-mesh for the density of states, spin-polarised): 96 s on 4 vCPUs (Intel Xeon).", "Our DFT code, r²SCAN single point with density of states (4 atoms, 2,916 k-points, 5,324-point k-mesh for the density of states, spin-polarised): 27 s on 16 vCPUs (AMD EPYC).", "Together these used 14 vCPU-minutes."]}}